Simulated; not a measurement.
{"material": "amorphous La₀.₈Ga₀.₂O₁.₅ on GaN", "family": "amorphous insulators on GaN and silicon carbide", "design": {"channel": "GaN", "host": "La", "guest": "Ga", "share": 0.2, "nitrogen": 0}, "what": "band alignment of amorphous La₀.₈Ga₀.₂O₁.₅ on GaN(0001)", "method": "The line-up is the mean of 10 stacks in r²SCAN, and the insulator's edges are the median of 6 vibrating cells in dielectric-dependent PBE0. All were quenched with the learned potential PET-MAD. The channel's edges are HSE06's, with spin–orbit coupling. The code is our DFT code, but for the channel's lattice and spin–orbit shift and the permittivity, which are VASP's. The interfaces are abrupt, with no interlayer. A stack has a gap if r²SCAN gives it over 0.3 eV at its one k-point. The others are averaged in, and the barriers are unsound if they are the majority. The optical permittivity is from r²SCAN in VASP.", "check_against_measurements": {"summary": "Barriers for holes were compared with 18 photoemission values from three groups, mostly of simple oxides on GaN. A change of insulator within one group's values was 0.63 eV off, against 1.03 eV for predicting no change, but among the metal oxides alone it was hardly better than predicting no change. Barriers for electrons failed the same check (1.6 eV off, no better than no change), and oxynitrides, the interface's own dipole and the other properties are unchecked.", "properties": {"barrier for holes": {"bar": "missed, with an error in a change of 0.63 eV, where 0.5 was allowed and predicting no change gives 1.03", "least_change_taken_as_resolved": "0.65 eV"}}, "failed": {"barrier for electrons": "an error in a change of 1.63 eV, against a bar of 0.50 and 1.60 for predicting no change"}}, "known_limit": "Against 12 measured cases on GaN and SiC, ten of this method's conduction edges were within about 0.8 eV, as often high as low. MgO's was about 3 eV too low, and that of an oxide of Al and Ti 1.5 eV too high. So a change in the barrier for electrons between insulators was no better than predicting none.", "caveats": ["By our own rule, a cell is partly crystallised if its cations' strongest Bragg peak is over half a perfect crystal's. Glassy ones have 0.15 to 0.4 of it, and some lie between.", "The hybrid's gaps of these glasses can miss those of real films by about 2 eV either way. Silica's is 9.9 eV against a measured 8.9 (Afanas'ev and Stesmans, 2000), and MgO's barriers on GaN are 2.3 eV for holes and 0.1 for electrons, against a measured 1.2 and 2.8 (Supardan and colleagues, 2019)."], "against_photoemission": "This very pair wasn't compared. In the check's La₂O₃ on GaN, the barrier for holes is 0.97 eV below one group's measured value. This design may miss by another amount.", "percent_of_stacks_with_a_gap": 100.0, "channel_gap_ev": 3.154, "values": {"electron_barrier_ev": 1.585, "hole_barrier_ev": 0.431, "insulator_gap_ev": 5.17, "density_g_cm3": 5.896, "optical_permittivity": 4.0}, "standard_errors_of_sampling": {"electron_barrier_ev": 0.13, "hole_barrier_ev": 0.113, "insulator_gap_ev": 0.086, "density_g_cm3": 0.028, "optical_permittivity": 0.03}, "partly_crystallised_but_counted_with_the_rest": {"stacks": "0 of 10", "cells_of_the_glass": "0 of 6"}, "definitions": "The barrier for holes is the channel's valence edge less the insulator's, and that for electrons is the insulator's conduction edge less the channel's. By our own rule, the glass's valence edge passes over one filled level for every 20 anions, which in oxides usually puts it 0.2 to 0.7 eV under the highest, and with nitrogen can put it further. Its conduction edge passes over up to as many empty levels that are spread over fewer than ten atoms.", "run_times": ["r²SCAN and HSE06 on the channel's crystal in our DFT code (4 atoms): 11 s on 16 vCPUs (Intel Xeon).", "melt, quench and vibrations of the glass with PET-MAD, 6 runs (100 atoms): 1,781 to 2,441 s each on 4 vCPUs (AMD EPYC).", "r²SCAN relaxation of the glass in our DFT code, 6 runs (100 atoms): 227 to 1,000 s each on 16 vCPUs (AMD EPYC, Intel Xeon).", "levels of the glass in our DFT code, once with HSE06 and twice with dielectric-dependent PBE0, 6 runs (100 atoms): 299 to 609 s each on 16 vCPUs (AMD EPYC).", "melt and quench of the insulator on the channel with PET-MAD, 10 runs (277 atoms): 697 to 1,964 s each on 16 vCPUs (AMD EPYC, Intel Xeon).", "r²SCAN relaxation of the stack in our DFT code, 10 runs (367 atoms): 498 to 1,715 s each on 16 vCPUs (AMD EPYC, Intel Xeon)."]}